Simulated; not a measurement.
{"formula": "Ca2Au5Al3", "space_group": "Cmc2_1", "property": "Bader charges", "method": {"name": "r²SCAN, with Bader's analysis of the density", "program": "our DFT code", "known_error": "In our tests on over 100 crystals, our DFT code's and VASP's mean charges of an element differed by 0.01 e in the median, and by about 0.3 e at most, in perchlorates, where our DFT code's match a calculation with all the electrons."}, "notes": ["Sites are numbered by element in the order of the structure's list, and are given only where an element's atoms differ by 0.05 e or more.", "A Bader charge is not an oxidation state: in a salt it's usually smaller, and in an alloy it also counts how the atoms share the space.", "Our own script averages the atoms' charges, and gives any maximum of the density on a bond between two like atoms of a non-metal or metalloid to those atoms.", "Electrons between the atoms, as in an electride, count as an atom's unless the density has a maximum there.", "The values leave out spin–orbit coupling."], "values": {"mean_charges_e": {"Ca": 1.41, "Au": -1.51, "Al": 1.58}, "charges_of_unlike_sites_e": {"Au1": -1.65, "Au2": -1.08, "Au3": -1.7, "Au4": -0.96, "Au5": -2.16, "Al1": 1.45, "Al2": 1.73, "Al3": 1.55}, "mean_basin_volumes_Å3": {"Ca": 12.9, "Au": 28.3, "Al": 9.6}}, "structure": {"cell": {"a": 4.5, "b": 24.503, "c": 7.103}, "sites": [["Ca", "4a", 0, 0.0211, 0], ["Ca", "4a", 0, 0.3205, 0.0749], ["Au", "4a", 0, 0.1027, 0.6977], ["Au", "4a", 0, 0.2089, 0.882], ["Au", "4a", 0, 0.2117, 0.3035], ["Au", "4a", 0, 0.3817, 0.4797], ["Au", "4a", 0, 0.4491, 0.8067], ["Al", "4a", 0, 0.1076, 0.3291], ["Al", "4a", 0, 0.2804, 0.5946], ["Al", "4a", 0, 0.4486, 0.1812]], "relaxed_in": "r²SCAN", "starting_structure": "a calculated one from the Alexandria database"}, "ground_state": {"method": "r²SCAN", "program": "our DFT code", "energy_above_hull_meV_per_atom": 84, "magnetic_order": "none"}, "run_times": {"this_property": ["Our DFT code, r²SCAN single point with Bader charges (20 atoms, 288 k-points): 39 s on 16 vCPUs (Intel Xeon)."]}}